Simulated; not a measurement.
{"title": "On bare α-Al₂O₃(0001), one Al atom takes 3 SCH₃", "sort": "removal by an acid", "process": "A model of a step in thermal atomic layer etching. Materials and reagents are varied systematically, so this pair needn't be a known or workable etch.", "surface": "bare α-Al₂O₃(0001). The reacting atom is one of the top Al atoms, chosen for its low coordination. It starts with 3 O as neighbours.", "notation": "Each energy is that of its equation's right side less the left, so it's negative where energy is released. What isn't in square brackets is a gas.", "series": [{"series": "On oxides, a metal atom takes 3 SCH₃", "what_changes": "the surface", "here": "bare α-Al₂O₃(0001)"}, {"series": "On bare α-Al₂O₃(0001), one Al atom takes 3 of an anionic ligand", "what_changes": "the ligand", "here": "SCH₃"}, {"series": "On bare α-Al₂O₃(0001), one Al atom takes one SCH₃ after another", "what_changes": "their number", "here": 3}, {"series": "On oxides, a metal atom takes as many SCH₃ as its valence", "what_changes": "the surface", "here": "bare α-Al₂O₃(0001)"}], "method": {"slab": "The slab was cut from the bulk crystal, with 4 Al–O₃–Al layers, of which the lowest is held. Its back is bare and relaxed. For this record DFT relaxed all but the 35 held atoms of the slab's 140 (Al₅₆O₈₄), in a periodic cell of 12.58 by 12.58 Å at 120° (1.37 nm²) that is 27.5 Å high.", "dft": "Plane-wave PAW DFT in our DFT code, with a cutoff of 570 eV (around which the plane waves fade out), the Γ point alone, Gaussian smearing of 0.02 eV and a dipole correction. Each gas is one molecule in a box, at the same cutoff. Structures were converged on r²SCAN+rVV10's own forces, to 0.03 eV/Å unless a doubt says otherwise, by our optimiser, in which a learned potential only chooses the next point. Each energy is then a single point with a search for lower electronic states, magnetic ones included. The values in HSE06-D3(BJ), rev-vdW-DF2, RPBE and ωB97M-V are such single points on r²SCAN+rVV10's structures, and not those methods' own minima or saddles. RPBE has no dispersion term, so can put a state that dispersion binds, as it does a large adsorbed molecule, far too high.", "search": "Each changed surface was searched with the potential PET-MAD-S 1.6, learned from r²SCAN without spin, with D3(BJ) added, in 480 to 624 relaxations from random starts, short hot dynamics, ligands placed anew, hops of anions and hops of protons. Only forms in which every ligand is whole and bonded to the reacting atom, and no other metal atom has moved by over 1.6 Å, were counted. Those counts include a deeper search, from new starts and with more moves of anions, for the surface with 2 SCH₃ on its Al atom and 2 H on its O atoms, the surface with 3 SCH₃ on its Al atom and 3 H on its O atoms and the surface without its Al atom and with 3 H in its place. For the surface with 3 SCH₃ on its Al atom and 3 H on its O atoms, DFT also relaxed a form that was found from another start. The vacancy was also searched without the limit on moves, which gained 0.1 eV at most. Molecules' shapes and spins were searched with the learned potential OrbMol-v2. DFT relaxed the lowest one or few of each, and its own lowest is given. A lower form may exist.", "crystal": "The bulk crystal is Al₂O₃ in the space group R-3c, relaxed in r²SCAN+rVV10, with a 5×5×5 mesh of k-points."}, "known_errors": ["This sort missed our check against whether acetylacetone etches oxide powders continuously, a little or not at all, which tests only an order. Over 9 cases, the energy of an atom's whole removal from one flat face in r²SCAN+rVV10 put 7 of 20 like pairs (35%) in the measured order, where the mark was 75% and chance gives 50%. So these energies alone don't tell which oxides an acid etches. No other acid was tested. Split afterwards, 4 of 6 pairs of one valence were right, but only 3 of the other 14. The likely reason is that these energies lack the entropy of the gas that is used up, and so favour a metal that takes more ligands.", "A search with twice the effort and another seed led DFT to a form of one of the changed surfaces over 0.1 eV lower in 11 of 46 repeated cases (by up to 1.33 eV). Those repeats were made without any deeper search. On halides, slabs with 1.5 to 2.1 times the atoms changed 12 cases' energies by 0.076 eV on average (2.1% of their mean size), and by at most 0.22. VASP, on the same structures and where it found the same total moments, changed 26 cases' energies by 0.035 eV on average (1.3% of their mean size), and by at most 0.18. A finer k-mesh changed 24 cases' energies by 0.007 eV on average (0.2% of their mean size), and by at most 0.08.", "With two or more ligands on the atom, one search alone can miss a far lower form. ", "Molecules and crystals passed our check of the changes between like cases, against measured or tabulated enthalpies, which include the vibrations that these energies lack. r²SCAN+rVV10's mean errors, with their shares of the enthalpies' mean size, were 0.17 eV (5%) for 19 sublimations of halides, 0.10 eV (9%) for 13 gaseous dimers and adducts, 0.31 eV (33%) for 9 gas reactions that each exchange two to four F for Cl (half of it from InF₃ alone) and 0.33 eV (35%) for 4 reactions that form gaseous acetylacetonates. In the first two groups its values mostly lie above the enthalpies. On r²SCAN+rVV10's structures the four shares were 4, 8, 50 and 52% in HSE06-D3(BJ); 11, 10, 39 and 46% in rev-vdW-DF2; 43, 42, 41 and 53% in RPBE; 4, 5, 35 and 24% in ωB97M-V.", "Energies are electronic ones, extrapolated to no smearing, with no zero-point, thermal or entropy terms and no spin–orbit coupling. They hold for this slab and coverage, and the slab's size wasn't varied for this case.", "These are differences between minima. No barrier was calculated, nor any decomposition of the ligands, and each gas is the one written molecule, though some would condense or form larger ones."], "values": [{"quantity": "energy to take up the last ligand from its acid", "definition": "[the surface with 2 SCH₃ on its Al atom and 2 H on its O atoms] + CH₃SH → [the surface with 3 SCH₃ on its Al atom and 3 H on its O atoms]", "eV": {"r²SCAN+rVV10": -2.64, "HSE06-D3(BJ)": -2.8, "rev-vdW-DF2": -2.44, "RPBE": -1.7, "ωB97M-V": -2.63}, "agreement": "The 4 methods with dispersion agree on the sign, and span 0.36 eV, or 14% of r²SCAN+rVV10's value. RPBE, without dispersion, has the same sign as r²SCAN+rVV10."}, {"quantity": "energy for the atom to leave with its ligands", "definition": "[the surface with 3 SCH₃ on its Al atom and 3 H on its O atoms] → [the surface without its Al atom and with 3 H in its place] + Al(SCH₃)₃", "eV": {"r²SCAN+rVV10": 6.59, "HSE06-D3(BJ)": 7.03, "rev-vdW-DF2": 6.15, "RPBE": 4.38, "ωB97M-V": 6.61}, "agreement": "The 4 methods with dispersion agree on the sign, and span 0.88 eV, or 13% of r²SCAN+rVV10's value. RPBE, without dispersion, has the same sign as r²SCAN+rVV10."}, {"quantity": "energy of the whole removal from this site", "definition": "[the starting surface] + 3 CH₃SH → [the surface without its Al atom and with 3 H in its place] + Al(SCH₃)₃", "eV": {"r²SCAN+rVV10": 0.25, "HSE06-D3(BJ)": 0.3, "rev-vdW-DF2": 0.3, "RPBE": 0.37, "ωB97M-V": 0.43}, "agreement": "The 4 methods with dispersion agree on the sign, and span 0.18 eV, or 72% of r²SCAN+rVV10's value. RPBE, without dispersion, has the same sign as r²SCAN+rVV10."}, {"quantity": "energy of the whole removal from the bulk crystal", "definition": "[one Al atom's share of the bulk crystal] + 3 CH₃SH → Al(SCH₃)₃ + 1.5 H₂O", "eV": {"r²SCAN+rVV10": 3.17, "HSE06-D3(BJ)": 3.07, "rev-vdW-DF2": 2.87, "RPBE": 2.07, "ωB97M-V": 3.27}, "agreement": "The 4 methods with dispersion agree on the sign, and span 0.40 eV, or 13% of r²SCAN+rVV10's value. RPBE, without dispersion, has the same sign as r²SCAN+rVV10."}], "notes": ["With 2 SCH₃, the Al atom has moved 3.0 Å from its site.", "With 3 SCH₃, the Al atom has moved 5.6 Å from its site."], "states": {"about": "All of these are r²SCAN+rVV10's, unless a key names another method. An atom's number is its place in the cell, and a bonded neighbour is any atom within about 1.3 times the sum of the covalent radii. A slab's gap and edges are those of the whole thin slab at its k-points, surface states and underside included, so they aren't the material's own. Where a molecule has no bound empty level, its LUMO is a state of its box. The dipole is the whole cell's, and is positive where its positive end is on top. Numbers differ from state to state. Positions are those of the reacting atom, its ligands and their bonded neighbours, or of the atoms around a vacancy, with the vacuum along +z.", "each": [{"state": "the starting surface", "formula": "Al₅₆O₈₄", "bonded_neighbours_Å": {"Al139": "O130 1.69, O126 1.69, O118 1.69"}, "bonds_that_tie_it_to_the_surface_Å": {"Al139": [1.69, 1.69, 1.69]}, "bader_charges_e": {"Al139": 2.55}, "gap_eV": {"r²SCAN+rVV10": 5.37, "HSE06-D3(BJ)": 6.18}, "band_edges_from_the_vacuum_eV": {"r²SCAN+rVV10": {"highest_filled": -6.65, "lowest_empty": -1.28}, "HSE06-D3(BJ)": {"highest_filled": -7.37, "lowest_empty": -1.19}}, "dipole_e_Å": 0.01}, {"state": "the surface with 2 SCH₃ on its Al atom and 2 H on its O atoms", "formula": "Al₅₆C₂H₈S₂O₈₄", "other_starts_relaxed_by_dft_lie_higher_by_eV": [0.06, 0.21], "bonded_neighbours_Å": {"Al139": "O118 1.76, O132 1.82, O125 1.89, S143 2.39, S148 2.44", "H141": "O130 0.97", "H142": "O126 0.96"}, "bonds_that_tie_it_to_the_surface_Å": {"Al139": [1.76, 1.82, 1.89]}, "ligands'_bonds_to_metal_atoms_Å": ["SCH₃: S143–Al138 2.32, S143–Al139 2.39", "SCH₃: S148–Al134 2.34, S148–Al139 2.44"], "rise_from_its_starting_place_Å": 1.01, "bader_charges_e": {"Al139": 2.5, "S143": -0.87, "S148": -0.87, "sum over the ligands": -1.57}, "gap_eV": {"r²SCAN+rVV10": 5.22, "HSE06-D3(BJ)": 6.02}, "dipole_e_Å": 0.11}, {"state": "the surface with 3 SCH₃ on its Al atom and 3 H on its O atoms", "formula": "Al₅₆C₃H₁₂S₃O₈₄", "other_starts_relaxed_by_dft_lie_higher_by_eV": [1.01, 1.18, 1.25, 1.41], "bonded_neighbours_Å": {"Al139": "O129 1.92, O122 1.92, O115 1.92, S144 2.44, S154 2.44, S149 2.45", "H141": "O130 0.97", "H142": "O118 0.96", "H143": "O126 0.96"}, "bonds_that_tie_it_to_the_surface_Å": {"Al139": [1.92, 1.92, 1.92]}, "ligands'_bonds_to_metal_atoms_Å": ["SCH₃: S144–Al136 2.29, S144–Al139 2.44", "SCH₃: S149–Al135 2.29, S149–Al139 2.45", "SCH₃: S154–Al138 2.29, S154–Al139 2.44"], "rise_from_its_starting_place_Å": 1.18, "bader_charges_e": {"Al139": 2.49, "S144": -0.87, "S149": -0.87, "S154": -0.87, "sum over the ligands": -2.36}, "gap_eV": {"r²SCAN+rVV10": 5.34, "HSE06-D3(BJ)": 5.97}, "band_edges_from_the_vacuum_eV": {"r²SCAN+rVV10": {"highest_filled": -6.5, "lowest_empty": -1.17}, "HSE06-D3(BJ)": {"highest_filled": -7.07, "lowest_empty": -1.1}}, "dipole_e_Å": 0.04}, {"state": "CH₃SH", "formula": "CH₄S", "bonded_neighbours_Å": {"H1": "S2 1.34"}, "bader_charges_e": {"H1": -0.06, "S2": 0.02}}, {"state": "the surface without its Al atom and with 3 H in its place", "formula": "Al₅₅H₃O₈₄", "bonded_neighbours_Å": {"H140": "O130 0.96", "H141": "O126 0.97", "H142": "O118 0.96", "O130": "H140 0.96, Al111 1.80, Al102 1.89", "O118": "H142 0.96, Al107 1.80, Al104 1.89", "O126": "H141 0.97, Al112 1.79, Al105 1.86"}, "gap_eV": {"r²SCAN+rVV10": 5.38, "HSE06-D3(BJ)": 6.21}, "dipole_e_Å": 0.02}, {"state": "Al(SCH₃)₃", "formula": "AlC₃H₉S₃", "other_starts_relaxed_by_dft_lie_higher_by_eV": [0.11], "bonded_neighbours_Å": {"Al1": "S2 2.17, S12 2.17, S7 2.17"}, "bader_charges_e": {"Al1": 2.28, "S2": -0.81, "S7": -0.81, "S12": -0.81}, "homo_lumo_gap_eV": {"r²SCAN+rVV10": 5.1, "HSE06-D3(BJ)": 5.61}}, {"state": "H₂O", "formula": "H₂O", "bonded_neighbours_Å": {"H1": "O2 0.96"}, "bader_charges_e": {"H1": 0.57, "O2": -1.14}}]}, "run_times": ["r²SCAN+rVV10 relaxation in our DFT code, with the learned potential PET-MAD choosing the steps, 11 runs (140 to 158 atoms): 36 to 217 s each on 16 vCPUs (AMD EPYC, Intel Xeon).", "r²SCAN+rVV10 single point in our DFT code, with a search for lower electronic states, 11 runs (140 to 158 atoms): 47 to 155 s each on 16 vCPUs (AMD EPYC, AMD EPYC 9755, Intel Xeon, Intel Xeon 6975P-C).", "search for low forms with the learned potential PET-MAD and D3(BJ), 9 runs (142 to 158 atoms): 1,323 to 5,005 s each on 16 vCPUs (AMD EPYC, Intel Xeon).", "search for low forms with the learned potential PET-MAD and D3(BJ) (140 atoms): 2,277 s on 32 vCPUs (Intel Xeon).", "rev-vdW-DF2 single point in our DFT code, with a search for lower electronic states, 5 runs (140 to 158 atoms): 32 to 128 s each on 16 vCPUs (AMD EPYC, Intel Xeon, Intel Xeon 6975P-C).", "RPBE single point in our DFT code, with a search for lower electronic states, 5 runs (140 to 158 atoms): 20 to 62 s each on 16 vCPUs (AMD EPYC, AMD EPYC 9755).", "HSE06-D3(BJ) single point in our DFT code, with a search for lower electronic states, 3 runs (140 to 142 atoms): 14 to 16 s each on one H200.", "ωB97M-V single point in our DFT code, with a search for lower electronic states, 2 runs (140 to 142 atoms): 20 to 26 s each on one H200.", "HSE06-D3(BJ) single point in our DFT code, with a search for lower electronic states, 2 runs (152 to 158 atoms): 15 to 22 s each on one H100.", "ωB97M-V single point in our DFT code, with a search for lower electronic states, 3 runs (142 to 158 atoms): 30 to 35 s each on one H100.", "search for a molecule's low forms with the learned potential OrbMol-v2, 3 runs (3 to 16 atoms): 8 to 67 s each on 8 vCPUs (AMD EPYC).", "r²SCAN+rVV10 relaxation of a molecule in our DFT code, with the learned potential OrbMol-v2 choosing the steps, 4 runs (3 to 16 atoms): 14 to 89 s each on 16 vCPUs (AMD EPYC, Intel Xeon).", "r²SCAN+rVV10 single point of a molecule in our DFT code, with a search for lower electronic states, 3 runs (3 to 16 atoms): 32 to 91 s each on 8 vCPUs (AMD EPYC).", "rev-vdW-DF2 single point of a molecule in our DFT code, with a search for lower electronic states, 3 runs (3 to 16 atoms): 18 to 58 s each on 8 vCPUs (AMD EPYC).", "RPBE single point of a molecule in our DFT code, with a search for lower electronic states, 3 runs (3 to 16 atoms): 11 to 31 s each on 8 vCPUs (AMD EPYC).", "HSE06-D3(BJ) single point of a molecule in our DFT code, with a search for lower electronic states, 2 runs (3 to 6 atoms): 20 to 25 s each on 8 vCPUs (AMD EPYC).", "ωB97M-V single point of a molecule in our DFT code, with a search for lower electronic states, 2 runs (3 to 6 atoms): 66 to 85 s each on 8 vCPUs (AMD EPYC).", "a run of our DFT code that needed more memory (16 atoms): 75 s on 8 vCPUs (AMD EPYC).", "r²SCAN+rVV10 single point of a molecule in our DFT code, with a search for lower electronic states (16 atoms): 36 s on 16 vCPUs (AMD EPYC).", "HSE06-D3(BJ) single point of a molecule in our DFT code, with a search for lower electronic states (16 atoms): 36 s on 16 vCPUs (AMD EPYC).", "ωB97M-V single point of a molecule in our DFT code, with a search for lower electronic states (16 atoms): 154 s on 16 vCPUs (AMD EPYC).", "r²SCAN+rVV10 single point of the bulk crystal in our DFT code, with a search for lower electronic states (10 atoms): 4 s on 16 vCPUs (AMD EPYC).", "rev-vdW-DF2 single point of the bulk crystal in our DFT code, with a search for lower electronic states (10 atoms): 5 s on 16 vCPUs (AMD EPYC).", "RPBE single point of the bulk crystal in our DFT code, with a search for lower electronic states (10 atoms): 4 s on 16 vCPUs (AMD EPYC).", "HSE06-D3(BJ) single point of the bulk crystal in our DFT code, with a search for lower electronic states (10 atoms): 13 s on one H200.", "ωB97M-V single point of the bulk crystal in our DFT code, with a search for lower electronic states (10 atoms): 15 s on one H200."]}